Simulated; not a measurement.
{"formula": "CsFeO4", "space_group": "Pnma", "property": "electric field gradients and quadrupole couplings", "method": {"name": "r²SCAN+U (U = 2.5 eV on Fe)", "program": "dft", "known_error": "In our tests on 74 crystals, none a known magnet or with a U, 83 quadrupole couplings lay typically 10% from the measured ones, but small ones can be far off, and in four salts with nearly degenerate d orbitals Fe's Mössbauer splittings were mostly 1.6 to 3 times too large."}, "notes": ["The gradients are for atoms at rest. Vzz is the tensor's principal value of largest size. A coupling is the size of eQVzz/h, for the isotope's tabulated quadrupole moment Q (Stone, IAEA, INDC(NDS)-0833, 2021). A site's number counts its element's sites in the structure's order.", "The gradients are those of the magnetic state, whose order, uneven filling of the orbitals or slight distortion can give a site a gradient or an asymmetry that the structure's symmetry forbids. Where it makes a site's atoms differ, the largest is given. An NQR line leaves out the hyperfine field of that order, which would split it.", "The remaining notes are on the crystal's structure and ground state.", "In our tests on oxides, the gap in r²SCAN with a U missed measured ones by 0.5 eV on average, and was about as often too wide as too narrow.", "r²SCAN+U can choose the wrong magnetic order, or give one to a crystal that really has none."], "caution": "Some of these results are doubtful; see the notes after them.", "structure": {"cell": {"a": 10.039, "b": 5.686, "c": 7.956}, "sites": [["Cs", "4c", 0.1952, 0.25, 0.1494], ["Fe", "4c", 0.0405, 0.25, 0.7092], ["O", "4c", 0.1291, 0.25, 0.5417], ["O", "4c", 0.3842, 0.25, 0.8332], ["O", "8d", 0.075, 0.0205, 0.819]], "relaxed_in": "r²SCAN+U (U = 2.5 eV on Fe)", "starting_structure": "a guess, made by putting other elements into another crystal's structure, and relaxing or resizing it with learned potentials"}, "values": {"sites": {"Cs": {"Vzz_1e21_V_per_m2": -3.85, "asymmetry": 0.94, "isotope": "133Cs", "quadrupole_coupling_size_MHz": 0.319, "highest_NQR_line_MHz": 0.062}, "Fe": {"Vzz_1e21_V_per_m2": 8.53, "asymmetry": 0.14}, "O1": {"Vzz_1e21_V_per_m2": -8.69, "asymmetry": 0.89, "Vzz_axis": "at 90° to its shortest bond (to Fe)", "isotope": "17O", "quadrupole_coupling_size_MHz": 5.38, "highest_NQR_line_MHz": 1.45}, "O2": {"Vzz_1e21_V_per_m2": -8.81, "asymmetry": 0.91, "Vzz_axis": "at 89° to its shortest bond (to Fe)", "isotope": "17O", "quadrupole_coupling_size_MHz": 5.45, "highest_NQR_line_MHz": 1.46}, "O3": {"Vzz_1e21_V_per_m2": 8.87, "asymmetry": 0.98, "isotope": "17O", "quadrupole_coupling_size_MHz": 5.49, "highest_NQR_line_MHz": 1.46}}}, "ground_state": {"method": "r²SCAN+U", "program": "dft", "energy_above_hull_meV_per_atom": 351, "magnetic_order": "ferromagnetic"}, "notes_on_the_results": {"notes": ["By Löwdin's projections, O1's p orbital along the axis of Vzz holds 1.70 electrons, and the two across it 1.45 each on average; O2's p orbital along the axis of Vzz holds 1.70 electrons, and the two across it 1.46 each on average; O3's p orbital along the axis of Vzz holds 1.37 electrons, and the two across it 1.61 each on average. These counts move charge from anions to cations, so they compare only between sites with like neighbours, and to about 0.03 electron. In our tests such counts followed large changes of a gradient, but not always those of about 10%.", "Where the asymmetry is near 1, Vzz's sign and axis say little.", "The remaining notes are on the crystal's structure and ground state.", "In its magnetic order, a distortion shifts atoms by up to 0.03 Å, which is averaged out in the structure that is given.", "The electrons with a U may settle in several states, and this is the lowest that a search found in this cell."]}, "run_times": {"this_property": ["r²SCAN+U single point with electric field gradients (24 atoms, 96 k-points, spin-polarised): 1.7 min on 16 vCPUs (Intel Xeon).", "r²SCAN+U single point (24 atoms, 96 k-points, spin-polarised): 2.3 min on 16 vCPUs (Intel Xeon).", "Together these used 63 vCPU-minutes."]}}